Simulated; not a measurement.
{"formula": "BaPd2Si2", "space_group": "Cmcm", "property": "orbital make-up of the electronic states", "method": {"name": "r²SCAN, with Löwdin's projections of the states", "program": "our DFT code", "known_error": "In our tests on 61 crystals, our DFT code and VASP agreed within 0.05 eV on a centre and 1 point on a share nine times in ten, but another choice of orbitals often changes a share by 10 to 60% of itself, and typically moves a centre by 0.1 eV, or by 0.3 for an early metal's d and 0.7 for a metal's p."}, "notes": ["Our DFT code projects the states on free atoms' orbitals, made orthogonal by Löwdin's method, and our own script averages over energy, so counts and shares are approximate.", "A shell's centre is the mean energy of the middle 80% of its filled states, over all its element's atoms, and its marks are the means around their 10% and 90% points. Its count includes its share of the bonds, so a formally empty shell has one too.", "Energies are from the Fermi level, and states are counted down to −12 eV, or −17 for Ba 5p and Si 3p. A shell may have gaps between its marks, so its centre is a mean and needn't be a level. Weight in a distant band can pull a mark far out, and the centre too.", "Densities of states are of both spins, and are converged to about 5%, except beside narrow peaks and in dips. Those at the Fermi level are averaged over about 0.1 eV, so beside a steep edge they take in its tail.", "The rest of the states lies in shells that aren't named, such as most elements' outer s, or in no orbital, as between the atoms. Most metals' empty p shells aren't projected on, so their neighbours' counts and shares take in part of that weight.", "The empty d shell of Ba is projected on for the shares, and not for the counts.", "The d shell of Ba is wide enough to take in part of the neighbours' states, so its weight at the Fermi level can be too high.", "These states are calculated without spin–orbit coupling, which would split Ba 5p."], "caution": "The crystal's structure or ground state is in some doubt; see the notes after the results.", "values": {"filled_shells": {"Ba 5p": {"electrons_per_atom": 6.0, "centre_eV": -13.9, "lower_mark_eV": -14.0, "upper_mark_eV": -13.5}, "Pd 4d": {"electrons_per_atom": 9.3, "centre_eV": -3.96, "lower_mark_eV": -5.9, "upper_mark_eV": -2.4}, "Si 3p": {"electrons_per_atom": 3.1, "centre_eV": -3.08, "lower_mark_eV": -6.6, "upper_mark_eV": -0.6}}, "states_at_the_fermi_level_per_eV_per_atom": 0.27, "mean_states_per_eV_per_atom_in_ranges_from_the_fermi_level": {"−1.5 to 0 eV": 0.43, "−0.3 to 0 eV": 0.32, "0 to 0.3 eV": 0.29, "0 to 1.5 eV": 0.39}, "shares_at_the_fermi_level_percent": {"Si 3p": 45, "Pd 4d": 25, "Ba 5d": 17, "the rest": 12}, "states_at_the_fermi_level_per_eV_per_atom_of_its_element": {"Ba 5d": 0.23, "Pd 4d": 0.17, "Si 3p": 0.3}}, "structure": {"cell": {"a": 6.993, "b": 5.623, "c": 11.488}, "sites": [["Ba", "4c", 0, 0.2072, 0.25], ["Pd", "8e", 0.2028, 0, 0], ["Si", "8f", 0, 0.3163, 0.5676]], "relaxed_in": "r²SCAN", "starting_structure": "a calculated one, made by putting other elements into a structure from the Materials Project or the Crystallography Open Database and relaxing it with the learned potential PET-OMat"}, "ground_state": {"method": "r²SCAN", "program": "our DFT code", "energy_above_hull_meV_per_atom": 22, "magnetic_order": "none"}, "notes_on_the_results": {"notes": ["Within 1.5 eV of the Fermi level the density of states, per eV and atom and averaged over about 0.1 eV, is highest (0.53) at −1.05 eV. Within 1.5 eV of the Fermi level it is lowest (0.26) at +0.05 eV.", "The remaining notes are on the crystal's structure and ground state.", "The crystal lies 22 meV per atom above another structure of this formula, one built by analogy with a form of BaPt₂Si₂, in space group C2/c."]}, "run_times": {"this_property": ["Our DFT code, r²SCAN single point with density of states, 2 runs (10 atoms, 192 k-points, 1,350-point k-mesh for the density of states): 21 to 26 s each on 16 vCPUs (AMD EPYC).", "Of these, the runs added for the analysis of the shells (methods run: r²SCAN) used 6.9 vCPU-minutes.", "Of these, the runs added for the analysis of the Fermi level (methods run: r²SCAN) used 5.6 vCPU-minutes.", "A calculation may also rest on runs that weren't added for it."]}}